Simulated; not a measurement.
{"formula": "Sc6InAl5", "space_group": "Immm", "property": "relaxed structure and formation energy", "method": {"name": "r²SCAN", "program": "dft", "known_error": "On alloys and other crystals with few anions or none in our tests, it missed measured formation enthalpies by 0.05 eV per atom and volumes by 1.5% on average. Its competing phases and elements may have used any of our builds. Put on one zero, their energies agreed within 0.13 meV per atom in nine of ten, but about one magnetic run in fifty ended in another state."}, "notes": ["A learned potential took the relaxation's first steps, and DFT finished it. No distortion of lower symmetry was looked for, except any that an order of spins or orbitals brings, so the crystal may be unstable against one.", "The hull is built from a list of measured and predicted phases of these elements, in the same method. Most of those were relaxed by a learned potential and then loosely by DFT, which in a few left the potential's cell as it was.", "In our tests the cohesive energies of 22 transition metals missed by 0.4 eV per atom on average, and a compound carries its elements' errors in proportion.", "The states at the Fermi level are averaged over about 0.1 eV.", "A label such as Sc1 counts that element's sites, in the structure's order.", "The formation energy is relative to hcp Sc (ferromagnetic in r²SCAN, unlike the real metal; the moments lower that metal by about 40 meV per Sc atom), tetragonal In and fcc Al.", "Our list of phases has no other structure of this formula, so none was compared."], "structure": {"cell": {"a": 4.803, "b": 6.821, "c": 14.417}, "sites": [["Sc", "4g", 0, 0.2564, 0], ["Sc", "8l", 0, 0.247, 0.331], ["In", "2b", 0, 0.5, 0.5], ["Al", "2c", 0.5, 0.5, 0], ["Al", "4i", 0, 0, 0.1654], ["Al", "4j", 0.5, 0, 0.3332]], "relaxed_in": "r²SCAN", "before_relaxation": {"source": "a calculated one from the Alexandria database", "space_group": "Immm", "cell": {"a": 4.839, "b": 6.765, "c": 14.519}, "sites": [["Sc", "4g", 0, 0.2571, 0], ["Sc", "8l", 0, 0.2467, 0.3307], ["In", "2b", 0, 0.5, 0.5], ["Al", "2c", 0.5, 0.5, 0], ["Al", "4i", 0, 0, 0.165], ["Al", "4j", 0.5, 0, 0.3333]]}}, "values": {"formation_energy_eV_per_atom": -0.465, "energy_above_hull_meV_per_atom": 27, "cohesive_energy_eV_per_atom": 4.17, "band_gap_eV": 0.0, "states_at_fermi_level_per_eV_per_atom": 0.38, "unenhanced_sommerfeld_coefficient_mJ_per_K2_per_mol_of_atoms": 0.9, "density_g_per_cm3": 3.65, "volume_Å3_per_atom": 19.68, "magnetic_order": "none", "dimensions_of_bonding": 3, "is_polar": false, "nearest_neighbours_Å": {"Sc–Al": 2.92, "Sc–In": 2.97}, "neighbours": {"Sc1": "6 Al (4 at 2.92 and 2 at 2.96 Å), 2 In at 2.97 Å and 6 Sc (1 at 3.32, 4 at 3.42 and 1 at 3.50 Å)", "Sc2": "7 Al (1 at 2.92, 3 at 2.93 and 3 at 2.96 Å), 1 In at 2.99 Å and 6 Sc at 3.35 to 3.45 Å", "In": "8 Sc (4 at 2.97 and 4 at 2.99 Å) and 6 Al (4 at 3.38 and 2 at 3.41 Å)", "Al1": "8 Sc (4 at 2.92 and 4 at 2.96 Å), 4 Al at 3.40 Å and 2 In at 3.41 Å", "Al2": "8 Sc (2 at 2.92 and 6 at 2.96 Å) and 2 In at 3.38 Å", "Al3": "8 Sc (2 at 2.92 and 6 at 2.93 Å) [cube]"}, "lowest_mixture_of_other_formulas": [{"formula": "ScAl", "space_group": "Pbam", "share_of_atoms": 0.833, "formation_energy_eV_per_atom": -0.479, "structure_is_from": "OQMD"}, {"formula": "ScIn", "space_group": "P4/mmm", "share_of_atoms": 0.167, "formation_energy_eV_per_atom": -0.556, "structure_is_from": "the Materials Project"}], "energy_above_that_mixture_meV_per_atom": 27}, "notes_on_the_results": {"notes": ["The relaxed crystal is itself among the listed phases, one from Alexandria.", "No lower state came from starting with parallel or opposed spins. The first, coarse run had moments, which died in the relaxation."]}, "run_times": {"relaxation_and_ground_state": ["The learned potential PET-MAD, first guess at the structure, which DFT may not use (12 atoms): 11 s on 4 vCPUs (AMD EPYC).", "r²SCAN single point, 2 runs (12 atoms): 10 s (192 k-points, light settings) and 14 s (48 k-points, spin-polarised) on 4 vCPUs (AMD EPYC).", "r²SCAN single point, 9 runs: from 8 s (12 atoms, 432 k-points) to 15 s (24 atoms, 96 k-points, spin-polarised, light settings) on 16 vCPUs (AMD EPYC), summing to 89 s.", "r²SCAN relaxation, 2 runs (12 atoms, 160 k-points, spin-polarised, 4 steps): 13 to 14 s each on 16 vCPUs (AMD EPYC).", "r²SCAN single point with band energies (12 atoms, 192 k-points, bands at 175 k-points): 9 s on 16 vCPUs (AMD EPYC).", "Together these used 36 vCPU-minutes."]}}